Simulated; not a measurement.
{"formula": "Hf3Zr3IrBi2", "space_group": "P-62m", "property": "plasma frequency and Fermi velocity", "method": {"name": "r²SCAN", "program": "The DFT code and BoltzTraP2 26.3.1", "known_error": "In our tests on 28 metals, its plasma frequencies missed the measured ones by 13% in the median and were mostly too high, most of all in the magnets Fe and FeSn, at 1.7 and 2.6 times the measured."}, "notes": ["BoltzTraP2 interpolated the bands from 120 irreducible k-points. The sums over the Fermi surface are at 300 K, without spin–orbit coupling. The plasma frequency is Drude's, unscreened. All electrons are taken to have one mean free path λ, which isn't calculated. Correlations that make electrons heavier are left out."], "values": {"plasma_frequency_eV": 3.34, "rms_fermi_velocity_1e5_m_per_s": 4.06, "resistivity_times_mean_free_path_1e-16_ohm_m2": 18.6, "lowest_plasma_frequency_eV": 1.76, "highest_plasma_frequency_eV": 5.22, "resistivity_times_mean_free_path_along_best_axis_1e-16_ohm_m2": 7.84, "resistivity_times_mean_free_path_along_worst_axis_1e-16_ohm_m2": 59.0}, "structure": {"cell": {"a": 7.927, "c": 3.685}, "sites": [["Hf", "3f", 0.2427, 0, 0], ["Zr", "3g", 0.6021, 0, 0.5], ["Ir", "1b", 0, 0, 0.5], ["Bi", "2c", "1/3", "2/3", 0]], "relaxed_in": "r²SCAN", "starting_structure": "a calculated one from the Open Quantum Materials Database"}, "ground_state": {"method": "r²SCAN", "program": "dft", "energy_above_hull_meV_per_atom": 0, "magnetic_order": "none"}, "notes_on_the_results": {"notes": ["The plasma frequency is 1.76 eV in the ab plane and 5.22 along c, with a root mean square of 3.34. On their own k-mesh, these sums have 0.58 states per eV and atom at the Fermi level.", "The resistivity times λ is 59.0 × 10⁻¹⁶ Ω m² in the ab plane and 7.84 along c, with a harmonic mean of 18.6."]}, "run_times": {"this_property": ["r²SCAN single point with band energies (9 atoms, 275 k-points, bands at 49 k-points): 25 s on 4 vCPUs (AMD EPYC).", "r²SCAN single point with band energies, 2 runs (9 atoms, 275 k-points): 12 s (bands at 120 k-points) and 44 s (bands at 320 k-points) on 16 vCPUs (AMD EPYC).", "BoltzTraP2, band interpolation and Boltzmann transport, 2 runs (9 atoms, 8 bands): 3 s (120 irreducible k-points) and 4 s (49 irreducible k-points) on 4 vCPUs (Intel Xeon).", "Together these used 17 vCPU-minutes."]}}